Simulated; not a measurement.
{"formula": "SiO2", "space_group": "Cmcm", "property": "band gap", "method": {"name": "HSE06, without phonons or spin–orbit coupling, but for the values that name the coupling", "program": "dft"}, "notes": ["Coordinates of k are in the reciprocal axes of the conventional cell."], "caution": "The crystal's structure or ground state is in some doubt; see the notes after the results.", "values": {"band_gap_eV": 7.26, "gap_type": "direct", "valence_top_at": "Γ", "conduction_bottom_at": "Γ", "least_direct_gap_eV": 7.26, "band_gap_with_spin_orbit_eV": 7.26}, "measured": ["Measured on SiO2 (phase not stated): band gap 9.0 eV (300 K).", "Measured on SiO2 (amorphous): band gap 8.9 eV (approximate).", "Measured on SiO2 (P42/mnm): optical gap 8.75 eV (single crystal, 290 K, optical absorption threshold).", "Measured on SiO2 (P3221): optical gap 8.5 eV (the onset of absorption, not the exciton's peak, at 80 K, by optical absorption, on a single crystal)."], "structure": {"cell": {"a": 14.033, "b": 17.789, "c": 5.235}, "sites": [["Si", "4c", 0, 0.1221, 0.25], ["Si", "4c", 0, 0.7731, 0.25], ["Si", "8g", 0.2044, 0.0483, 0.25], ["Si", "8g", 0.2063, 0.7108, 0.25], ["O", "8d", 0.25, 0.25, 0], ["O", "8e", 0.2296, 0, 0], ["O", "8f", 0, 0.1743, 0.5002], ["O", "8g", 0.0923, 0.7197, 0.25], ["O", "8g", 0.0925, 0.0689, 0.25], ["O", "8g", 0.2312, 0.6229, 0.25]], "relaxed_in": "r²SCAN", "starting_structure": "a calculated one from the Materials Project"}, "ground_state": {"method": "r²SCAN", "program": "dft", "energy_above_hull_meV_per_atom": 20, "band_gap_eV": 6.17, "magnetic_order": "none"}, "notes_on_the_results": {"notes": ["The valence bands are as high at the zone-boundary point k = (0, 1, 0), to within 0.01 eV.", "Spin–orbit coupling doesn't change the gap in r²SCAN on this structure, and so is taken not to change HSE06's.", "The remaining notes are on the crystal's structure and ground state.", "The crystal lies 20 meV per atom above another structure of this formula, a measured one (COD 9005017) in space group P3_221."], "on_the_method": {"known_error": "In our tests on 19 crystals other than halides to which it gave over 6 eV, HSE06 missed the measured gap, mostly an edge of absorption, by 0.65 eV on average, and was usually too narrow."}}, "run_times": {"this_property": ["HSE06 single point with band energies (36 atoms, 12 k-points, bands at 4 k-points): 27 s on 32 vCPUs (AMD EPYC).", "r²SCAN+SOC single point with band energies (36 atoms, 16 k-points, with a search for the band edges over many further k-points): 40 s on 16 vCPUs (AMD EPYC).", "Together these used 25 vCPU-minutes.", "Of these, the runs added for a study of the band edges with spin–orbit coupling (methods run: r²SCAN+SOC) used 11 vCPU-minutes.", "A calculation may also rest on runs that weren't added for it."]}}